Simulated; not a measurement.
{"formula": "Ba9La2S12", "space_group": "C2/m", "property": "relaxed structure and formation energy", "method": {"name": "r²SCAN+rVV10", "program": "dft", "known_error": "On compounds with a large volume per atom in our tests, it missed measured formation enthalpies by 0.06 eV per atom and volumes by 1.7% on average. Its competing phases and elements may have used any of our builds. Put on one zero, their energies agreed within 0.13 meV per atom in nine of ten, but about one magnetic run in fifty ended in another state."}, "notes": ["A learned potential took the relaxation's first steps, and DFT finished it. No distortion of lower symmetry was looked for, except any that an order of spins or orbitals brings, so the crystal may be unstable against one.", "The hull is built from a list of measured and predicted phases of these elements, in the same method. Most of those were relaxed by a learned potential and then loosely by DFT, which in a few left the potential's cell as it was.", "A label such as Ba1 counts that element's sites, in the structure's order.", "The formation energy is relative to bcc Ba, double hcp La and orthorhombic S₈.", "Our list of phases has no other structure of this formula, so none was compared.", "The relaxed crystal is itself among the listed phases, one from the Materials Project.", "The gap in r²SCAN+rVV10 is typically 20 to 30% too narrow, by our tests."], "caution": "Some of these results are doubtful; see the notes after them.", "values": {"formation_energy_eV_per_atom": -2.42, "energy_above_hull_meV_per_atom": 51, "cohesive_energy_eV_per_atom": 5.26, "band_gap_eV": 2.56, "density_g_per_cm3": 4.23, "volume_Å3_per_atom": 32.37, "magnetic_order": "none", "dimensions_of_bonding": 3, "is_polar": false, "nearest_neighbours_Å": {"La–S": 2.95, "Ba–S": 3.05}, "neighbours": {"Ba1, Ba2, Ba3 and Ba4": "6 S at 3.05 to 3.25 Å [BaS₆ octahedron, angles 85 to 98°]", "La": "6 S at 2.95 Å [LaS₆ octahedron, angles 82 to 94°]", "S1 and S4": "2 La at 2.95 Å and 3 Ba at 3.05 to 3.25 Å", "S2": "6 Ba (3 at 3.14, 1 at 3.15 and 2 at 3.17 Å)", "S3": "6 Ba (1 at 3.17, 3 at 3.20 and 2 at 3.21 Å)"}, "lowest_mixture_of_other_formulas": [{"formula": "BaS", "space_group": "Fm-3m", "share_of_atoms": 0.696, "formation_energy_eV_per_atom": -2.448, "structure_is_from": "the Materials Project"}, {"formula": "BaLa2S4", "space_group": "I-42d", "share_of_atoms": 0.304, "formation_energy_eV_per_atom": -2.524, "structure_is_from": "the Materials Project"}], "energy_above_that_mixture_meV_per_atom": 51}, "structure": {"cell": {"a": 7.716, "b": 13.362, "c": 14.67, "beta": 100.1}, "sites": [["Ba", "2a", 0, 0, 0], ["Ba", "4g", 0, 0.3305, 0], ["Ba", "4i", 0.2591, 0, 0.741], ["Ba", "8j", 0.2406, 0.3395, 0.7407], ["La", "4h", 0, 0.1667, 0.5], ["S", "4i", 0.0972, 0, 0.3874], ["S", "4i", 0.3757, 0, 0.1253], ["S", "8j", 0.123, 0.1664, 0.8685], ["S", "8j", 0.1451, 0.3173, 0.3874]], "relaxed_in": "r²SCAN+rVV10", "before_relaxation": {"source": "a calculated one from the Materials Project", "space_group": "C2/m", "cell": {"a": 7.802, "b": 13.513, "c": 14.816, "beta": 100.11}, "sites": [["Ba", "2a", 0, 0, 0], ["Ba", "4g", 0, 0.3312, 0], ["Ba", "4i", 0.2579, 0, 0.7408], ["Ba", "8j", 0.2414, 0.3389, 0.7407], ["La", "4h", 0, 0.1667, 0.5], ["S", "4i", 0.0945, 0, 0.3882], ["S", "4i", 0.3758, 0, 0.1267], ["S", "8j", 0.1232, 0.1665, 0.8692], ["S", "8j", 0.1468, 0.3159, 0.3882]]}}, "notes_on_the_results": {"notes": ["Through their 6 S, Ba1 and Ba2 each share edges with 12 Ba, and corners with 6 Ba (Ba–S–Ba 177 to 179°). Through their 6 S, Ba3 and Ba4 each share edges with 9 Ba and 2 La, and corners with 3 Ba (Ba–S–Ba 177 to 179°) and 2 La. Through its 6 S, La shares edges with 6 Ba and 3 La, and corners with 6 Ba.", "No moments survive from a start with parallel spins.", "Whether the band gap is direct is left open, since the calculated cell is nearly 3 copies of a smaller one, whose bands it folds together."]}, "run_times": {"relaxation_and_ground_state": ["The learned potential PET-MAD, first guess at the structure, which DFT may not use (23 atoms): 11 s on 4 vCPUs (Intel Xeon).", "r²SCAN+rVV10 single point, 2 runs (23 atoms): 13 s (12 k-points, spin-polarised) and 21 s (60 k-points) on 16 vCPUs (AMD EPYC).", "r²SCAN+rVV10 relaxation (23 atoms, 12 k-points, 5 steps): 21 s on 16 vCPUs (AMD EPYC).", "r²SCAN+rVV10 single point with band energies, 3 runs (23 atoms, 12 k-points): from 16 s (bands at 33 k-points) to 26 s (bands at 53 k-points) on 16 vCPUs (AMD EPYC), summing to 66 s.", "Together these used 33 vCPU-minutes."]}}